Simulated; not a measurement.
{"formula": "InGe6Te8", "space_group": "R-3", "property": "electric field gradients and quadrupole couplings", "method": {"name": "r²SCAN+rVV10", "program": "dft", "known_error": "In our tests on 74 crystals, 83 quadrupole couplings of various elements lay typically 10% from the measured ones, and within 25% four times in five, though small ones can be far off."}, "notes": ["The gradients are for atoms at rest. Vzz is the tensor's principal value of largest size. A coupling is the size of eQVzz/h, for the isotope's tabulated quadrupole moment Q (Stone, IAEA, INDC(NDS)-0833, 2021). A site's number counts its element's sites in the structure's order.", "Spin–orbit coupling is left out, which can move the gradients at and beside In and Te. In our tests it moved some heavy elements' by next to nothing, and Bi's in Bi₂Se₃ by over half."], "caution": "Some of these results are doubtful; see the notes after them.", "values": {"sites": {"In": {"Vzz_1e21_V_per_m2": 0.01}, "Ge": {"Vzz_1e21_V_per_m2": -3.94, "asymmetry": 0.8, "isotope": "73Ge", "quadrupole_coupling_size_MHz": 18.7, "highest_NQR_line_MHz": 2.94}, "Te1": {"Vzz_1e21_V_per_m2": -9.3, "asymmetry": 0.0}, "Te2": {"Vzz_1e21_V_per_m2": -19.1, "asymmetry": 0.05}}}, "structure": {"cell": {"a": 9.745, "c": 16.665}, "sites": [["In", "3a", 0, 0, 0], ["Ge", "18f", 0.011, 0.2466, 0.355], ["Te", "6c", 0, 0, 0.2716], ["Te", "18f", 0.0491, 0.7741, 0.0998]], "relaxed_in": "r²SCAN+rVV10", "starting_structure": "a calculated one from the Alexandria database"}, "ground_state": {"method": "r²SCAN+rVV10", "program": "dft", "energy_above_hull_meV_per_atom": 107, "magnetic_order": "none"}, "notes_on_the_results": {"notes": ["At In, a coarser mesh of k-points changes the gradient by 150%.", "By Löwdin's projections, In's p orbital along the axis of Vzz holds 0.60 electrons, and the two across it 0.58 each on average. These counts move charge from anions to cations, so they compare only between sites with like neighbours, and to about 0.03 electron. In our tests an imbalance of under 0.2 electron followed the gradient poorly.", "At Ge, Te1 and Te2, a coarser mesh of k-points may change the gradient by up to a quarter, or by 0.04 × 10²¹ V/m² where it is small.", "At In the asymmetry comes out as 0.00, with Vzz along c, and 115In's coupling and highest NQR line as 0.157 and 0.026 MHz. Only Vzz is given as a value, and it shows only that the gradient is near zero, since in a metal so small a one may be mostly the k-mesh's noise.", "The remaining notes are on the crystal's structure and ground state.", "The ground state's Fermi level lies about 0.2 eV below a gap of about 0.5 eV, with 1 hole between them for every 15 atoms."]}, "run_times": {"this_property": ["r²SCAN+rVV10 single point with electric field gradients, 2 runs (15 atoms): 15 s (200 k-points) and 28 s (500 k-points) on 16 vCPUs (AMD EPYC).", "r²SCAN+rVV10 single point (15 atoms, 200 k-points): 26 s on 16 vCPUs (AMD EPYC).", "Together these used 18 vCPU-minutes."]}}